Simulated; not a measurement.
{"formula": "LaAs", "space_group": "Fm-3m", "property": "surface energy and work function", "of": {"face": "(1 1 1)", "termination": "half a plane of As, with La at 1.78 Å beneath it as cut"}, "method": {"name": "r²SCAN+rVV10 on a slab", "program": "dft", "known_error": "In our r²SCAN tests, work functions were 0.2 eV too low on average and up to 0.7 (37 faces of 16 crystals), and five elements' mean surface energies within 21% of measurement; compounds' are untested."}, "notes": ["The surface stress is rough: in our test on one face of a metal, it went from 0.8 to 1.9 N/m with the mesh and the thickness.", "The cut leaves half of one plane on each side, and a face that ends in a whole plane can have very different values.", "The cut breaks 18.2 La–As (3.09 Å) bonds per nm², for the two new faces together.", "The slab is bare and stoichiometric. A learned potential (PET-OMat) chose its cut and starting positions, from which r²SCAN+rVV10 relaxed it. A reconstruction may have been missed, and no other thickness was tried."], "caution": "The crystal's structure or ground state is in some doubt; see the notes after the results.", "values": {"surface_energy_J_per_m2": 1.67, "work_function_eV": 4.91, "tensile_surface_stress_averaged_over_directions_N_per_m": -0.7, "outer_atoms_move_out_from_slab_middle_A": {"As": -0.34}}, "structure": {"cell": {"a": 6.176}, "sites": [["La", "4a", 0, 0, 0], ["As", "4b", 0.5, 0.5, 0.5]], "relaxed_in": "r²SCAN+rVV10", "starting_structure": "a measured one from the Crystallography Open Database", "slab": {"atoms": 16, "thickness_A": 14.3, "surface_cell": {"a": 4.37, "b": 7.56, "gamma": 90.0}}}, "ground_state": {"method": "r²SCAN+rVV10", "program": "dft", "energy_above_hull_meV_per_atom": 0, "magnetic_order": "none"}, "notes_on_the_results": {"notes": ["The slab has a gap of 0.11 eV, at whose middle the Fermi level is taken.", "Another cut of this face gives 1.64 J/m².", "The remaining notes are on the crystal's structure and ground state.", "The ground state's bands, in r²SCAN+rVV10, touch or overlap only slightly, and that functional can close a real gap."]}, "run_times": {"this_property": ["The learned potential PET-OMat, first guess at the structure, which DFT may not use (2 atoms): 7 s on 4 vCPUs (Intel Xeon).", "The learned potential PET-OMat, screening and relaxations of candidate slabs, 3 runs (at most 112 atoms): from 18 s (1 face) to 24 s (8 faces) on 16 vCPUs, summing to 63 s.", "r²SCAN+rVV10 relaxation in a fixed cell (10 atoms, 81 k-points, cell with vacuum, 4 steps): 24 s on 4 vCPUs (Intel Xeon 6975P-C).", "r²SCAN+rVV10 single point, 2 runs: 15 s (10 atoms, 169 k-points, cell with vacuum) and 24 s (2 atoms, 3,549 k-points) on 4 vCPUs.", "r²SCAN+rVV10 relaxation in a fixed cell, 4 runs (cell with vacuum): from 17 s (14 atoms, 54 k-points, 4 steps) to 39 s (28 atoms, 30 k-points, 4 steps) on 16 vCPUs (AMD EPYC), summing to 1.8 min.", "r²SCAN+rVV10 single point, 4 runs (cell with vacuum): from 16 s (14 atoms, 117 k-points) to 48 s (28 atoms, 63 k-points) on 16 vCPUs (AMD EPYC), summing to 1.9 min.", "r²SCAN+rVV10 single point, 3 runs: from 49 s (2 atoms, 3,510 k-points) to 76 s (4 atoms, 1,976 k-points) on 4 vCPUs (AMD EPYC), summing to 3.2 min.", "r²SCAN+rVV10 single point with band energies, 3 runs (cell with vacuum): from 36 s (16 atoms, 104 k-points, bands at 26 k-points) to 69 s (28 atoms, 63 k-points, bands at 16 k-points) on 16 vCPUs (AMD EPYC), summing to 2.4 min.", "Together these used 2.2 vCPU-hours.", "These runs were for 5 cuts of its faces together."]}}